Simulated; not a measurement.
{"formula": "YTaO4", "space_group": "C2/c", "property": "refractive index and optical absorption", "method": {"name": "r²SCAN by independent particles, moved to HSE06's gap, without excitons, local fields, phonons or spin–orbit coupling", "program": "dft", "known_error": "In our tests on 54 crystals with direct gaps over 1.2 eV, it missed the refractive index measured below the gap by 3% on average, while Abbe numbers were about a quarter too high, and absorption near the edge was often only half the measured."}, "notes": ["The onsets share the error of HSE06's gap. In our tests on 35 oxides of early transition metals to which it gave over 4 eV, HSE06's gap was always wider than the measured one, mostly an edge of absorption, by 1.0 eV on average.", "Coordinates of k are in the reciprocal axes of the conventional cell.", "The remaining notes are on the crystal's structure and ground state.", "In a wide-gap oxide of Ti, V, Nb, Ta, Mo or W, the gap in r²SCAN is typically 0 to 15% below the measured edge of absorption, by our tests."], "values": {"refractive_index_at_long_wavelengths": 2.03, "electronic_permittivity": 4.14, "refractive_index_at_589_nm": 2.07, "refractive_index_at_589_nm_by_polarisation": {"at 54° from a": 2.03, "along b": 2.04, "at 13° from c": 2.13}, "birefringence_at_long_wavelengths": 0.09, "birefringence_at_589_nm": 0.097, "abbe_number": 43, "onset_of_direct_absorption_at_1_per_μm_eV": 6.03, "onset_above_band_gap_eV": 0.28, "onset_of_direct_absorption_at_10_per_μm_eV": 6.27, "direct_absorption_at_589_nm_per_μm": 0, "efficiency_of_an_ideal_solar_cell_0.5_μm_thick_by_direct_absorption_percent": 0.0}, "structure": {"cell": {"a": 6.991, "b": 10.968, "c": 5.06, "beta": 130.66}, "sites": [["Y", "4e", 0, 0.1315, 0.25], ["Ta", "4e", 0, 0.6019, 0.25], ["O", "8f", 0.1575, 0.2903, 0.6608], ["O", "8f", 0.2426, 0.4685, 0.2117]], "relaxed_in": "r²SCAN", "starting_structure": "a calculated one from the Materials Project"}, "measured": ["The measured optical gap is 5 eV, at an unstated temperature, from Tauc plots of transmittance, on a single crystal, taken here to be of the form with space group C2/c (Zhou et al., 2024).", "A measured optical gap includes the effect of vibrations, which usually narrow it, by as much as 1 eV in the widest gaps. The exciton's binding lowers it too, and only some calculations include that. It can lie above a calculated one where the gap is indirect or forbidden, or where it is read from a Tauc plot, which depends on the kind of transition that is assumed."], "ground_state": {"method": "r²SCAN", "program": "dft", "energy_above_hull_meV_per_atom": 0, "magnetic_order": "none"}, "notes_on_the_results": {"notes": ["Every transition is moved up by 1.10 eV, which makes the least direct gap 5.91 eV, as in HSE06. The band gap in HSE06 is 5.75 eV, and without phonons nothing is absorbed between the two.", "The transition across r²SCAN's least direct gap, at a point near k = (0, 0.89, 0), is weak: its Kane energy 2|p|²/m is 0.08 eV, as a mean over polarisations. The first transition at that point whose mean Kane energy is 1 eV or more lies 0.13 eV higher.", "Some polarisation reaches 1 per μm at 5.96 eV, and at 6.13 eV all of them do, a spread of 0.17 eV.", "Up to 13 eV, the mean ε₂, smoothed, has peaks of 5.0 at 7.2 eV, 4.9 at 8.4 eV and 6.5 at 10.5 eV."]}, "run_times": {"this_property": ["HSE06 single point with band energies (12 atoms, 45 k-points, bands at 5 k-points): 28 s on 16 vCPUs (AMD EPYC).", "r²SCAN single point with independent-particle optics, 2 runs (12 atoms, 120 k-points): 32 s (1 k-point for the optics, 42 empty bands) and 2.8 min (54 empty bands) on 4 vCPUs.", "Together these used 21 vCPU-minutes."]}}